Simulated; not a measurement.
{"formula": "CaMg2Au", "space_group": "Cmcm", "property": "dilute substitutional solute", "of": {"solute": "Zn"}, "method": {"name": "r²SCAN supercell, relaxed in a fixed cell and corrected for its strain", "program": "dft", "known_error": "In pure non-magnetic metals, plain r²SCAN missed 22 measured heats of solution by 0.13 eV on average and up to 0.5, 32 changes of volume by 0.6 Å³ and up to 3.8, with transition metals' the worst, and 18 bindings with a vacancy by 0.07 eV and up to 0.2, and all three heats at saturation were 0.3 to 0.7 eV too high; no compound was checked."}, "notes": ["One atom of Zn took the place of one of Au or Mg or Ca in a supercell of 48 atoms that repeats every 10.7 Å, and the atoms were relaxed in the fixed cell. Each of three unlike sites was calculated.", "The values leave out spin–orbit coupling."], "caution": "Some of these results are doubtful; see the notes after them.", "structure": {"cell": {"a": 4.343, "b": 10.653, "c": 8.259}, "sites": [["Ca", "4c", 0, 0.0566, 0.25], ["Mg", "8f", 0, 0.345, 0.0571], ["Au", "4c", 0, 0.7687, 0.25]], "relaxed_in": "r²SCAN", "starting_structure": "a calculated one from the Materials Cloud three-dimensional crystals database, as copied in the data set Massive Atomic Diversity"}, "values": {"replaces": "Au", "heat_of_solution_from_its_element_eV": -0.32, "chemical_potential_of_the_replaced_atom_for_that_heat_from_its_element_eV": -1.71, "heat_of_solution_at_saturation_eV": -0.02, "change_of_volume_Å3_per_solute_atom": -0.9}, "ground_state": {"method": "r²SCAN", "program": "dft", "energy_above_hull_meV_per_atom": 0, "magnetic_order": "none"}, "notes_on_the_results": {"notes": ["Its heat of solution on Au is −0.32 eV, counted from hcp Zn (space group P6_3/mmc), so dissolving it gives off heat. That is for the growth of the host that favours the solute most, with a chemical potential, counted from the element at 0 K, of −1.71 eV for Au, in equilibrium with solid CaMg₂ from the Materials Project. The heat would be 0.13 eV on Mg and 1.20 eV on Ca, in the growth that favours each. So those differences needn't be site preferences. The Zn prefers the site of Au to that of Mg by 0.50 eV where the host is grown poorest in Au, and the site of Au to that of Mg by 0.33 eV where it is poorest in Mg or Ca. At saturation the heat on Au is −0.02 eV, with chemical potentials, counted from the elements at 0 K, of −0.29 eV for Zn and −1.69 eV for Au, in equilibrium with solid CaMg₂Zn from OQMD. That heat depends on how stable solid CaMg₂Zn really is, for which only a predicted structure was used. With little or no cost even then, it may dissolve far beyond the dilute limit, or form a compound that isn't listed.", "With the Zn on Au, relaxing moves the nearest atoms: 6 Mg by 0.02 Å outwards; 3 Ca by 0.02 Å outwards on average. The Zn stays on the site, and as nearest neighbours has 6 Mg at 2.83 Å and 3 Ca at 3.10 to 3.15 Å. By the cell's stress and the host's bulk modulus, each atom of Zn would shrink the crystal by 0.9 Å³, or 4% of a mean atom's volume. This state has no moments, and no run started with one on the solute.", "On Mg the Zn would change the volume by −9.5 Å³, and has 3 Au at 2.79 Å and 3 Mg at 3.08 to 3.17 Å. On Ca it would change the volume by −12.6 Å³, ends 0.85 Å off the site, and has 2 Au at 2.73 to 2.79 Å and 4 Mg at 2.92 to 3.09 Å.", "No site between the atoms was calculated. Each cell was relaxed again after the Zn had been pushed 0.3 Å off its place, so that no symmetry could hold it. That lowered the cell's energy by 0.03 eV for the lone Zn on Ca, and the results above are for that form. A lower form may still have been missed. Zero-point motion and the entropy of vibrations are left out."]}, "run_times": {"this_property": ["Choice of a supercell: 3 s on 16 vCPUs (AMD EPYC).", "r²SCAN single point (8 atoms, 864 k-points): 3.0 min on 4 vCPUs (Intel Xeon 6975P-C).", "r²SCAN single point, 6 runs: from 30 s (8 atoms, 864 k-points) to 3.5 min (48 atoms, 144 k-points) on 16 vCPUs (AMD EPYC), summing to 9.4 min.", "r²SCAN relaxation in a fixed cell, 10 runs (48 atoms, 16 k-points): from 26 s (3 steps) to 70 s (5 steps) on 16 vCPUs (AMD EPYC), summing to 7.1 min.", "Together these used 4.6 vCPU-hours.", "Its runs, timed or not, include those on the perfect crystal, but not any shared ones behind its elements' energies and its competing phases."]}}